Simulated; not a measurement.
{"formula": "Tb2Cu(SO4)2(OH)4", "space_group": "P2_1/c", "property": "lattice thermal conductivity", "of": {"temperature_K": 600}, "method": {"name": "the phonons' Boltzmann equation with three-phonon, four-phonon and isotope scattering but none by spins, and wave-like tunnelling between branches, on forces from r²SCAN", "program": "Our DFT code, phono3py 4.13 and FourPhonon 1.3, with our own scripts for the force constants", "known_error": "In our tests near 300 K, some in PBEsol, crystals that were too anharmonic for this method or had imaginary modes came out at 0.3 to 4 times the measured value."}, "notes": ["The forces are those of the antiferromagnetic state that was calculated, at 0 K. Heat that the spins carry is left out, and so is their scattering of phonons. That scattering would lower the lattice's part, above all where the spins are disordered. In our test at 300 K, MnF₂, MnO and MnTe, and NiO and Fe₂O₃ with a U, came out at 0.7 to 1.4 times their measured conductivities, but Cr₂O₃ at 3.4 times.", "Wavevectors q are in the reciprocal axes of the conventional cell.", "Our tests of these vibrations against measurement had no crystal with a partly filled 4f shell in the core.", "The remaining notes are on the crystal's structure and ground state.", "Tb is calculated as trivalent, with its 4f electrons held in the core, so their moment and levels are left out. Its PAW file is pslibrary's, regenerated with an added f projector that was set by agreement with VASP.", "Tb's filled 4f level can really lie above the anions' bands, and narrow the gap greatly.", "r²SCAN can choose the wrong magnetic order, or give one to a crystal that really has none."], "caution": "Some of these results are doubtful; see the notes after them.", "structure": {"cell": {"a": 6.272, "b": 6.669, "c": 10.711, "beta": 98}, "sites": [["Tb", "4e", 0.0765, 0.0079, 0.3189], ["Cu", "2a", 0, 0, 0], ["H", "4e", 0.2501, 0.7134, 0.6231], ["H", "4e", 0.2736, 0.621, 0.3867], ["S", "4e", 0.3615, 0.1693, 0.6291], ["O", "4e", 0.1051, 0.6819, 0.6373], ["O", "4e", 0.1217, 0.6574, 0.373], ["O", "4e", 0.1961, 0.0574, 0.5402], ["O", "4e", 0.2501, 0.1934, 0.744], ["O", "4e", 0.4126, 0.1399, 0.0761], ["O", "4e", 0.4495, 0.5407, 0.8389]], "relaxed_in": "r²SCAN", "starting_structure": "a measured one from the Crystallography Open Database"}, "values": {"conductivity_W_per_m_K": null}, "ground_state": {"method": "r²SCAN", "program": "our DFT code", "energy_above_hull_meV_per_atom": 0, "magnetic_order_without_4f_moments": "antiferromagnetic"}, "notes_on_the_results": {"notes": ["The conductivity isn't settled, since the calculation gives its phonons a mean width of 19.2% of their frequencies, counting none as over 100%, which is too wide for the method, whose limit is 8%. That width may be the method's error, since the crystal has stiff bonds, with phonons up to 3763 cm⁻¹, and where such bonds swing, as in a molecular ion, this method can overstate four-phonon scattering. Without four-phonon scattering, whose calculated rates are unsure once they are so high, the mean width would be 3.5%. The fitted force constants give no imaginary phonon.", "The solution itself came to 1.49 W/(m K), as a mean over directions. That and the figures below may be far off, and count as no values. In our tests, crystals that were too anharmonic mostly came out at 0.4 to 0.9 times their measured conductivities, but CuI at 4 times. The force constants were fitted to the forces in 70 randomly displaced supercells, with Born charges found by perturbation theory in our DFT code with PBEsol+U, on the crystal as relaxed in that, with a U of 7 eV on Cu.", "By direction, the solution came to 1.77 W/(m K) along a, 1.31 along b and 1.41 along c, and its principal values are 1.31, 1.37 and 1.78. The lowest lies along b.", "The heat capacity is 3.18 MJ/(m³ K). In displacements as large as classical thermal motion's, the cubic forces are 21% of the harmonic ones. The strongest bonds set that figure, which says little of a loosely held atom. Over all the modes, most of which carry little heat, the phonons' widths are on average 19.2% of their frequencies, and would be 3.5% without four-phonon scattering. Four-phonon collisions make 37% of the scattering of those that carry the heat.", "Half of the heat is carried by phonons below 47 cm⁻¹, and nine tenths below 142, in a spectrum that reaches 3763 and whose widest gap runs from 1265 to 3574. Half is carried by free paths of over 8.4 nm, in modes that hold 0.45% of the heat capacity. Half is carried by phonons that are faster than 2.5 km/s, and half by those that live longer than 3.2 ps. These medians follow whichever modes still carry the heat, so more scattering can raise them.", "By frequency, in steps of 50 cm⁻¹ from zero, the shares of the heat are 52, 35, 3, 2, 1, 1, 0 and 2%, with 4% above 400. By branch, counted from the lowest at each wavevector, the first 6 carry 23, 32, 17, 5, 9 and 1%, and the other 120 together 13%.", "These are the 8 modes with the largest shares of the heat on this mesh of 105 wavevectors, each with its number of equivalent wavevectors, its frequency, speed and lifetime, and their joint share: branch 2 at q = (0, 0, 1/3), ×2, 30 cm⁻¹, 2.6 km/s, 13 ps, 5.3%; branch 3 at q = (0, 1/5, 0), ×2, 47 cm⁻¹, 4.5 km/s, 4.3 ps, 4.7%; branch 2 at q = (1/7, 0, 0), ×2, 20 cm⁻¹, 2.5 km/s, 20 ps, 4.5%; branch 3 at q = (1/7, 0, 0), ×2, 44 cm⁻¹, 5.4 km/s, 4.1 ps, 4.3%; branch 2 at q = (0, 1/5, 0), ×2, 31 cm⁻¹, 2.9 km/s, 9.1 ps, 4.2%; branch 1 at q = (0, 0, 1/3), ×2, 25 cm⁻¹, 2.5 km/s, 9.2 ps, 3.4%; branch 2 at q = (1/7, 1/5, 0), ×4, 38 cm⁻¹, 2.9 km/s, 4.2 ps, 3.1%; branch 2 at q = (0, 1/5, 1/3), ×4, 38 cm⁻¹, 2.5 km/s, 5.0 ps, 2.9%. The modes nearest Γ also stand for the longer waves that the mesh misses, so their shares, and those of the lowest frequencies, depend on the mesh. The four-phonon rates are sampled at random, so the lifetime and share of a mode that is scattered mostly that way can be far off.", "It would be 39% higher without four-phonon scattering, the same with one isotope of each element, and the same by relaxation times, which treat every collision as resisting the flow. Tunnelling between modes gives 56% of it, or 0.83 W/(m K), which is left out of the shares of the heat above. Our own correction for the longest sound waves, which phono3py's mesh samples poorly, gives 10% of the conductivity. In grains of 100 nm, whose walls scatter every phonon, it is 1.40 W/(m K), or 94% as much. That includes 0.83 W/(m K) of tunnelling, which was calculated again with the walls' scattering added to the modes' widths. Of the heat in those grains, tunnelling aside, half is carried below 52 cm⁻¹ and nine tenths below 180, and the lowest three branches carry 69%. With tunnelling, the conductivity within such a grain is 1.69 W/(m K) along a, 1.23 along b and 1.32 along c. Tunnelling isn't calculated again for the mean values without four-phonon scattering and with one isotope of each element, but is held at 0.83 W/(m K).", "By the fitted force constants, the lowest optical mode at Γ is 68 cm⁻¹, moving the atoms mostly along a, with 64% of its kinetic energy on Tb and 26% on O; and the lowest mode of the waves that double the cell, at q = (0, 0, 1/2), is 37 cm⁻¹, with 52% of its kinetic energy on Tb and 30% on O. Under 40 cm⁻¹ the fit can be off by tens of cm⁻¹, and can hide a weak instability. A mode can be low because its atoms are heavy, so these shares needn't show which atom is held most loosely.", "At 600 K its phonons are strongly damped. Heat then also shifts their frequencies, which is left out, and can change the value by a third or more. The widths and the four-phonon share may be too high, and the conductivity too low, since the crystal has stiff bonds, with phonons up to 3763 cm⁻¹, and where such bonds swing, as in a molecular ion, this method can overstate four-phonon scattering. The 4f levels of Tb, which scatter phonons and hold heat in a real crystal, are left out. Hydrogen's zero-point motion is large, and its effect on the force constants is left out. In our test, r²SCAN gave LiH 1.5 times its measured conductivity, and NaH 3 times a pressed pellet's.", "A separate calculation of its harmonic spectrum, by frozen waves, found no imaginary mode at its own wavevectors.", "The remaining notes are on the crystal's structure and ground state.", "Without a U, the gap in r²SCAN of a compound with moments on an open d shell can be several times too narrow."]}, "run_times": {"this_property": ["Drawing of randomly displaced supercells: 7 s on 4 vCPUs (AMD EPYC).", "Our DFT code, r²SCAN single point, 74 runs (spin-polarised): from 20 s (126 atoms, 6 k-points) to 3.4 min (210 atoms, 12 k-points) on 16 vCPUs, summing to 88 min.", "Our DFT code, PBEsol+U single point, 3 runs (42 atoms, spin-polarised): from 30 s (24 k-points) to 81 s (90 k-points) on 16 vCPUs (AMD EPYC), summing to 2.4 min.", "Our DFT code, PBEsol+U search for the lowest filling of the orbitals (42 atoms, 8 k-points, spin-polarised, light settings): 31 s on 4 vCPUs (AMD EPYC).", "Our DFT code, PBEsol+U relaxation (42 atoms, 24 k-points, spin-polarised, 10 steps): 2.5 min on 16 vCPUs (AMD EPYC).", "Our DFT code, PBEsol+U single point with band energies, 3 runs (42 atoms, 90 k-points, spin-polarised): from 70 s (bands at 15 k-points) to 1.8 min (bands at 108 k-points) on 16 vCPUs (AMD EPYC), summing to 4.6 min.", "Our DFT code, PBEsol+U DFPT permittivity and Born charges with their ground state (42 atoms, 36 k-points, 144-point k-mesh for the field's response in a reduced basis, spin-polarised): 8.6 min on 32 vCPUs (AMD EPYC).", "phono3py and FourPhonon, phonon Boltzmann transport with three-phonon scattering and randomly sampled four-phonon processes, after a fit of force constants to given forces (42 atoms, 105 three-phonon q-points): 16 min on 16 vCPUs (AMD EPYC).", "Together these used 35 vCPU-hours."]}}